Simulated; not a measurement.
{"formula": "Zr2NiRh", "space_group": "P2_1/m", "property": "plasma frequency and Fermi velocity", "method": {"name": "r²SCAN", "program": "The DFT code and BoltzTraP2 26.3.1", "known_error": "In our tests on 28 metals, its plasma frequencies missed the measured ones by 13% in the median and were mostly too high, most of all in the magnets Fe and FeSn, at 1.7 and 2.6 times the measured."}, "notes": ["BoltzTraP2 interpolated the bands from 3013 irreducible k-points. The sums over the Fermi surface are at 300 K, without spin–orbit coupling. The plasma frequency is Drude's, unscreened. All electrons are taken to have one mean free path λ, which isn't calculated. Correlations that make electrons heavier are left out."], "values": {"plasma_frequency_eV": 3.92, "rms_fermi_velocity_1e5_m_per_s": 3.69, "resistivity_times_mean_free_path_1e-16_ohm_m2": 12.8, "lowest_plasma_frequency_eV": 3.54, "highest_plasma_frequency_eV": 4.16, "resistivity_times_mean_free_path_along_best_axis_1e-16_ohm_m2": 12.0, "resistivity_times_mean_free_path_along_worst_axis_1e-16_ohm_m2": 14.8}, "structure": {"cell": {"a": 5.291, "b": 4.184, "c": 6.601, "beta": 108.05}, "sites": [["Zr", "2e", 0.2127, 0.25, 0.4313], ["Zr", "2e", 0.225, 0.25, 0.9309], ["Ni", "2e", 0.6758, 0.25, 0.2992], ["Rh", "2e", 0.6783, 0.25, 0.789]], "relaxed_in": "r²SCAN", "starting_structure": "a calculated one from the Alexandria database"}, "ground_state": {"method": "r²SCAN", "program": "dft", "energy_above_hull_meV_per_atom": 12, "magnetic_order": "none"}, "notes_on_the_results": {"notes": ["The plasma frequency is 4.16 eV along c, 4.02 along b and 3.54 normal to the bc plane, with a root mean square of 3.92. On their own k-mesh, these sums have 0.75 states per eV and atom at the Fermi level.", "The resistivity times λ is 14.8 × 10⁻¹⁶ Ω m² at 2° from the normal to the bc plane and 12.0 across that direction, with a harmonic mean of 12.8."]}, "run_times": {"this_property": ["r²SCAN single point with band energies, 9 runs (8 atoms, 300 k-points): from 9 s (bands at 155 k-points) to 21 s (bands at 1,048 k-points) on 16 vCPUs, summing to 2.3 min.", "BoltzTraP2, band interpolation and Boltzmann transport, 4 runs (8 atoms, 5 bands): from 4 s (155 irreducible k-points) to 58 s (3,013 irreducible k-points) on 4 vCPUs (AMD EPYC), summing to 76 s.", "Together these used 42 vCPU-minutes."]}}